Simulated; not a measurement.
{"formula": "Sr7SnP6", "space_group": "Ibam", "property": "Mössbauer parameters", "of": {"nucleus": "119Sn"}, "method": {"name": "r²SCAN+rVV10", "program": "dft", "known_error": "In our tests its isomer shifts missed 27 measured ones by 0.12 mm/s on average, and its splittings were typically a quarter off, and too large for tin(II)."}, "notes": ["The parameters are for atoms at rest. Velocities are for the γ ray of 23.87 keV. The splitting has the sign of eQVzz, for the excited level's tabulated quadrupole moment Q of −132 mb (Stone, IAEA, INDC(NDS)-0833, 2021).", "The isomer shift is against CaSnO₃ or SnO₂, from the density at the nucleus by a straight line that is fitted to the measured shifts of 27 sites. How well it ranks similar crystals hasn't been tested.", "Spin–orbit coupling is left out, which can move the gradients at and beside Sn. In our tests it moved some heavy elements' by next to nothing, and Bi's in Bi₂Se₃ by over half.", "The remaining notes are on the crystal's structure and ground state.", "The gap in r²SCAN+rVV10 is typically 20 to 30% too narrow, by our tests."], "values": {"sites": {"Sn": {"isomer_shift_mm_per_s": 1.44, "quadrupole_splitting_mm_per_s": -0.72, "Vzz_1e21_V_per_m2": 8.61, "asymmetry": 0.29, "Vzz_axis": "along c"}}}, "structure": {"cell": {"a": 7.906, "b": 14.343, "c": 15.444}, "sites": [["Sr", "4a", 0, 0, 0.25], ["Sr", "8j", 0.2165, 0.0486, 0], ["Sr", "16k", 0.1222, 0.2848, 0.1301], ["Sn", "4b", 0.5, 0, 0.25], ["P", "8j", 0.1104, 0.8442, 0], ["P", "16k", 0.2008, 0.3868, 0.3191]], "relaxed_in": "r²SCAN+rVV10", "starting_structure": "a calculated one from the Alexandria database"}, "ground_state": {"method": "r²SCAN+rVV10", "program": "dft", "energy_above_hull_meV_per_atom": 89, "magnetic_order": "none"}, "notes_on_the_results": {"notes": ["By Löwdin's projections, Sn's valence shell holds 1.14 s and 2.29 p electrons, of which the p orbital along the axis of Vzz holds 0.76 electrons, and the two across it 0.76 each on average. These counts move charge from anions to cations, so they compare only between sites with like neighbours, and to about 0.03 electron. In our tests an imbalance of under 0.2 electron followed the gradient poorly. In a few test crystals an s electron was worth about +3.6 mm/s of shift, and a p electron −0.4."]}, "run_times": {"this_property": ["r²SCAN+rVV10 single point with electric field gradients (28 atoms, 45 k-points): 16 s on 16 vCPUs (AMD EPYC).", "r²SCAN+rVV10 single point (28 atoms, 45 k-points): 28 s on 16 vCPUs (AMD EPYC).", "Together these used 12 vCPU-minutes."]}}